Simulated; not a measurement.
{"material": "Hf₂Ga on InAlAs₂(001)", "family": "metallic compounds on III–V and II–VI semiconductors", "design": {"semiconductor": "InAlAs2", "face": "(001)", "contact": "Hf2Ga"}, "name": "Hf₂Ga on InAlAs₂(001)", "semiconductor": "InAlAs2", "semiconductor_face": "(001)", "contact": "Hf2Ga", "contact_structure": "relaxed from COD 1524524", "contact_space_group": "I4/mcm", "spin": "none, so any magnetic order is left out", "terminating_element": null, "segregated_element": null, "method": "Periodic cells of alternating semiconductor and contact, each with two interfaces and its own orientation of the contact, which takes the strain. The learned potential PET-MAD chose each cell's endings and arrangement. Our DFT code then relaxed all but the semiconductor's middle in r²SCAN (PAW, 480 eV). A barrier joins r²SCAN's Fermi level to the bulk's HSE06 band edges through the electrostatic potential in that middle, with spin–orbit coupling in the valence edge. It and the interface energy are means of the cell's two interfaces. The interface energy is against the bulk semiconductor and the strained contact, whose strain energy is the learned potential's, at the chemical potentials given, which are in the middle of any range that is left free, and against the pure element for any added atoms. That with no reservoir has each cell at the potentials that favour it least, of those that the two crystals allow with the difference between the two mixed elements held as given. A relaxation has settled once its forces are under 0.12 eV/Å and the next step promises under 0.03 eV, or once they are under 0.35 eV/Å and two steps have gained under 0.03 eV.", "check_against_measurements": {"summary": "This method failed its comparison with measurements on such contacts. Against 47 published barriers of cleanly laid contacts on III–V crystals, nearly all pure metals and two on an antimony-covered face, it was 0.30 eV off (root mean square), and 0.19 eV too low on average. The difference between two contacts on one crystal was 0.22 eV off, which is worse than the 0.17 eV of predicting none, though the difference between two semiconductors under one metal did beat that. These compounds, the ordered alloys and interface energies are unchecked. So these values are this method's, and aren't known to be a real contact's.", "properties": {}}, "notes": ["arsenic's chemical potential is against its layers as r²SCAN relaxed them, which lie much further apart than in grey arsenic", "every interface is clean and at 0 K; the search lets the outer 3 to 4 Å of each crystal mix, which for a reactive metal can take up most or all of the contact, as that may be only 11 Å thick", "the search is short and can miss the lowest arrangement, and the barriers have no image lowering or band bending", "the k-mesh is shifted to leave out the zone's centre, so states at a band's very edge aren't sampled; a negative barrier means that the Fermi level lies in the band, and its size is rough", "VASP supplied the band edges' small steps from the k-mesh to the true extrema, and the spin–orbit shift", "the two mixed elements' chemical potentials differ as the energies of formation of InAs and AlAs do, or as nearly as the contact allows", "InAlAs₂ is an ordered crystal, which stands for the alloy with equal parts"], "caution": "Some of these results are doubtful; see the notes after them.", "electron_barrier_eV": 0.51, "hole_barrier_eV": 0.85, "hse06_band_gap_eV": 1.36, "interface_energy_J_per_m2": 0.12, "interface_energy_with_no_reservoir_J_per_m2": 0.61, "values_are": "means over the cells", "cells_without_a_result": 0, "barrier_standard_error_eV": 0.11, "barrier_standard_error_is": "from these cells' scatter", "chemical_potentials_against_the_elements_eV": {"In": -0.37, "Al": -0.85, "As": -0.37, "Hf": -0.35, "Ga": -0.7}, "cells": [{"contact_face": "(001)", "contact_strains_percent": [-1.6, -1.6], "area_angstrom2": 86.3, "formula": "Al20As45Ga20Hf50In20", "electron_barrier_eV": 0.3, "hole_barrier_eV": 1.06, "interface_energy_J_per_m2": 0.13, "rough_electron_barriers_at_the_semiconductors_upper_and_lower_faces_from_the_field_in_its_middle_eV": [0.36, 0.25], "k_mesh": [4, 4, 1], "largest_force_eV_per_angstrom": 0.116, "relaxation_settled": true, "thickest_mixed_layer_angstrom": 0.7, "contact_atoms": 70, "contact_atoms_over_3.6_angstrom_from_the_semiconductors": 50, "structure_from_the_learned_potential": {"lattice_angstrom": [[4.156, 8.311, 0.0], [-8.311, 4.156, 0.0], [-2.14, 4.212, 40.579]], "species": ["Hf", "Hf", "Hf", "Hf", "Hf", "Hf", "Hf", "Hf", "Ga", "Ga", "Ga", "Ga", "Hf", "Hf", "Hf", "Hf", "Hf", "Hf", "Hf", "Hf", "As", "As", "As", "As", "As", "Hf", "In", "In", "In", "In", "In", "As", "As", "As", "As", "As", "Al", "Al", "Al", "Al", "Al", "As", "As", "As", "As", "As", "In", "In", "In", "In", "In", "As", "As", "As", "As", "As", "Al", "Al", "Al", "Al", "Al", "As", "As", "As", "As", "As", "In", "In", "In", "In", "In", "As", "As", "As", "As", "As", "Al", "Al", "Al", "Al", "Al", "As", "As", "As", "As", "As", "In", "In", "In", "In", "In", "As", "As", "As", "As", "As", "Al", "Al", "Al", "Al", "Al", "Hf", "As", "As", "As", "As", "As", "Hf", "Hf", "Hf", "Hf", "Hf", "Hf", "Hf", "Hf", "Ga", "Ga", "Ga", "Ga", "Hf", "Hf", "Hf", "Hf", "Hf", "Hf", "Hf", "Hf", "Ga", "Ga", "Ga", "Ga", "Hf", "Hf", "Hf", "Hf", "Hf", "Hf", "Hf", "Hf", "Ga", "Ga", "Ga", "Ga", "Hf", "Hf", "Hf", "Hf", "Hf", "Hf", "Hf", "Hf", "Ga", "Ga", "Ga", "Ga"], "cartesian_positions_angstrom": [[-3.771, 6.034, -16.325], [2.47, 8.061, -16.314], [-5.983, 8.714, -16.309], [-2.498, 8.58, -16.319], [-6.515, 3.768, -16.31], [-0.414, 2.296, -16.331], [-3.964, 2.498, -16.334], [-0.222, 5.831, -16.334], [-2.093, 4.162, -15.162], [-0.015, 8.321, -15.016], [-6.249, 6.242, -14.936], [-4.168, 10.393, -14.765], [-1.646, 10.108, -13.823], [1.618, 6.534, -13.833], [-4.433, 7.882, -13.767], [-8.068, 4.594, -13.77], [0.277, 3.837, -13.764], [-4.466, 4.5, -13.757], [-2.455, 1.754, -13.762], [-1.728, 6.574, -13.762], [-2.094, 4.165, -12.288], [-2.443, 8.309, -11.85], [2.414, 8.324, -11.85], [2.036, 4.511, -11.852], [-6.223, 3.821, -11.85], [-4.166, 10.397, -11.679], [-6.207, 6.246, -10.55], [-2.193, 6.056, -10.315], [-1.939, 2.269, -10.321], [1.81, 6.396, -9.936], [-1.803, 10.242, -9.945], [-4.148, 10.394, -8.647], [-4.258, 6.212, -8.725], [0.131, 2.11, -8.74], [-0.248, 6.257, -8.511], [-3.892, 2.066, -8.52], [-4.158, 4.204, -7.253], [-4.177, 8.273, -7.308], [0.031, 0.052, -7.314], [0.011, 4.112, -7.257], [0.004, 8.32, -7.151], [-6.234, 4.156, -5.933], [-6.227, 8.311, -5.932], [2.128, 8.302, -5.921], [-2.073, 4.155, -5.925], [-2.118, 8.323, -5.919], [-2.078, 10.389, -4.298], [-6.233, 6.233, -4.298], [2.078, 6.233, -4.298], [-2.078, 2.078, -4.298], [-2.078, 6.233, -4.298], [-4.156, 2.078, -2.695], [-4.156, 6.233, -2.695], [-4.156, 10.389, -2.695], [0.0, 2.078, -2.695], [0.0, 6.233, -2.695], [-4.156, 4.156, -1.348], [-4.156, 8.311, -1.348], [0.0, 0.0, -1.348], [0.0, 4.156, -1.348], [0.0, 8.311, -1.348], [-6.233, 4.156, 0.0], [-6.233, 8.311, 0.0], [2.078, 8.311, 0.0], [-2.078, 4.156, 0.0], [-2.078, 8.311, 0.0], [-2.078, 10.389, 1.603], [-6.233, 6.233, 1.603], [2.078, 6.233, 1.603], [-2.078, 2.078, 1.603], [-2.078, 6.233, 1.603], [-4.156, 2.078, 3.206], [-4.156, 6.233, 3.206], [-4.156, 10.389, 3.206], [0.0, 2.078, 3.206], [0.0, 6.233, 3.206], [-4.156, 4.156, 4.554], [-4.156, 8.311, 4.554], [0.0, 0.0, 4.554], [0.0, 4.156, 4.554], [0.0, 8.311, 4.554], [-6.248, 4.148, 5.94], [-6.234, 8.297, 5.923], [2.094, 8.257, 5.913], [-2.068, 4.192, 5.905], [-2.091, 8.322, 5.89], [-2.048, 2.077, 7.42], [-2.149, 6.274, 7.506], [-2.177, 10.355, 7.528], [-6.203, 6.242, 7.543], [2.195, 6.185, 7.56], [0.005, 6.349, 8.97], [-4.141, 2.337, 8.976], [-0.019, 1.743, 9.072], [-4.176, 6.302, 9.203], [-4.121, 10.029, 9.304], [0.148, 8.548, 10.057], [-4.085, 12.155, 10.435], [-4.265, 4.257, 10.486], [-4.15, 8.035, 11.001], [-0.203, 2.582, 11.325], [-0.088, 6.138, 11.566], [2.008, 8.002, 11.719], [1.7, 4.234, 11.708], [-1.689, 8.392, 11.741], [-2.138, 4.476, 11.785], [-6.253, 4.154, 12.054], [-5.855, 6.593, 13.537], [-0.356, 0.522, 13.569], [-2.624, 6.582, 13.614], [-2.471, 10.161, 13.648], [2.423, 6.041, 13.676], [-3.914, 3.864, 13.715], [0.231, 8.794, 13.714], [-0.31, 3.74, 13.797], [-0.086, 6.298, 14.705], [-4.224, 8.387, 14.874], [-2.141, 2.132, 14.939], [-6.322, 4.248, 15.044], [-4.01, 10.871, 16.223], [-4.446, 5.902, 16.231], [-1.753, 8.12, 16.229], [-4.647, 2.356, 16.234], [1.739, 7.97, 16.251], [-1.9, 4.62, 16.261], [1.622, 4.496, 16.261], [0.342, 1.927, 16.29], [-0.077, 6.299, 17.58], [-6.301, 4.22, 17.61], [-4.217, 8.382, 17.558], [-2.156, 2.137, 17.577], [-2.544, 6.545, 18.917], [-0.478, 0.313, 18.924], [0.167, 8.767, 18.934], [-6.056, 6.704, 18.917], [-0.32, 3.828, 18.934], [-2.401, 10.057, 18.923], [2.396, 6.057, 18.929], [-3.83, 3.97, 18.931], [-4.227, 8.376, 20.241], [-2.152, 2.14, 20.254], [-0.075, 6.298, 20.248], [-6.308, 4.223, 20.25], [1.6, 4.476, 21.561], [-4.623, 2.388, 21.556], [-3.982, 10.854, 21.562], [-1.906, 4.61, 21.566], [-4.479, 5.898, 21.562], [1.755, 7.983, 21.568], [-1.751, 8.126, 21.566], [0.315, 1.902, 21.565], [-0.075, 6.297, 22.933], [-6.307, 4.221, 22.924], [-4.231, 8.375, 22.878], [-2.153, 2.14, 22.92]]}, "structure_relaxed_in_r2scan": {"lattice_angstrom": [[4.156, 8.311, 0.0], [-8.311, 4.156, 0.0], [-2.056, 4.228, 40.565]], "species": ["Hf", "Hf", "Hf", "Hf", "Hf", "Hf", "Hf", "Hf", "Ga", "Ga", "Ga", "Ga", "Hf", "Hf", "Hf", "Hf", "Hf", "Hf", "Hf", "Hf", "As", "As", "As", "As", "As", "Hf", "In", "In", "In", "In", "In", "As", "As", "As", "As", "As", "Al", "Al", "Al", "Al", "Al", "As", "As", "As", "As", "As", "In", "In", "In", "In", "In", "As", "As", "As", "As", "As", "Al", "Al", "Al", "Al", "Al", "As", "As", "As", "As", "As", "In", "In", "In", "In", "In", "As", "As", "As", "As", "As", "Al", "Al", "Al", "Al", "Al", "As", "As", "As", "As", "As", "In", "In", "In", "In", "In", "As", "As", "As", "As", "As", "Al", "Al", "Al", "Al", "Al", "Hf", "As", "As", "As", "As", "As", "Hf", "Hf", "Hf", "Hf", "Hf", "Hf", "Hf", "Hf", "Ga", "Ga", "Ga", "Ga", "Hf", "Hf", "Hf", "Hf", "Hf", "Hf", "Hf", "Hf", "Ga", "Ga", "Ga", "Ga", "Hf", "Hf", "Hf", "Hf", "Hf", "Hf", "Hf", "Hf", "Ga", "Ga", "Ga", "Ga", "Hf", "Hf", "Hf", "Hf", "Hf", "Hf", "Hf", "Hf", "Ga", "Ga", "Ga", "Ga"], "cartesian_positions_angstrom": [[-3.853, 6.012, -16.268], [2.396, 8.048, -16.291], [-6.07, 8.712, -16.272], [-2.586, 8.556, -16.291], [-6.596, 3.739, -16.273], [-0.511, 2.294, -16.282], [-4.039, 2.499, -16.29], [-0.318, 5.818, -16.282], [-2.188, 4.159, -15.093], [-0.096, 8.313, -15.023], [-6.336, 6.23, -14.974], [-4.25, 10.359, -14.781], [-1.736, 10.079, -13.788], [1.564, 6.544, -13.789], [-4.551, 7.835, -13.653], [-8.153, 4.574, -13.754], [0.241, 3.843, -13.748], [-4.599, 4.538, -13.672], [-2.504, 1.719, -13.718], [-1.825, 6.579, -13.704], [-2.165, 4.15, -12.246], [-2.508, 8.33, -11.818], [2.361, 8.318, -11.824], [1.878, 4.662, -11.812], [-6.341, 3.665, -11.868], [-4.249, 10.378, -11.539], [-5.506, 6.24, -11.127], [-2.084, 6.104, -10.289], [-1.828, 2.237, -10.281], [1.802, 6.459, -9.797], [-1.819, 10.205, -9.884], [-4.133, 10.398, -8.532], [-4.226, 6.197, -8.724], [0.35, 2.124, -8.832], [-0.246, 6.246, -8.38], [-3.869, 2.059, -8.508], [-4.148, 4.198, -7.258], [-4.171, 8.247, -7.3], [0.044, 0.14, -7.349], [0.022, 4.014, -7.278], [0.014, 8.344, -7.107], [-6.23, 4.162, -5.917], [-6.225, 8.302, -5.907], [2.152, 8.313, -5.9], [-2.063, 4.148, -5.908], [-2.119, 8.324, -5.888], [-2.078, 10.389, -4.298], [-6.233, 6.233, -4.298], [2.078, 6.233, -4.298], [-2.078, 2.078, -4.298], [-2.078, 6.233, -4.298], [-4.156, 2.078, -2.695], [-4.156, 6.233, -2.695], [-4.156, 10.389, -2.695], [0.0, 2.078, -2.695], [0.0, 6.233, -2.695], [-4.156, 4.156, -1.348], [-4.156, 8.311, -1.348], [0.0, 0.0, -1.348], [0.0, 4.156, -1.348], [0.0, 8.311, -1.348], [-6.233, 4.156, 0.0], [-6.233, 8.311, 0.0], [2.078, 8.311, 0.0], [-2.078, 4.156, 0.0], [-2.078, 8.311, 0.0], [-2.078, 10.389, 1.603], [-6.233, 6.233, 1.603], [2.078, 6.233, 1.603], [-2.078, 2.078, 1.603], [-2.078, 6.233, 1.603], [-4.156, 2.078, 3.206], [-4.156, 6.233, 3.206], [-4.156, 10.389, 3.206], [0.0, 2.078, 3.206], [0.0, 6.233, 3.206], [-4.156, 4.156, 4.554], [-4.156, 8.311, 4.554], [0.0, 0.0, 4.554], [0.0, 4.156, 4.554], [0.0, 8.311, 4.554], [-6.247, 4.152, 5.924], [-6.234, 8.303, 5.914], [2.098, 8.273, 5.901], [-2.067, 4.188, 5.891], [-2.095, 8.337, 5.88], [-2.045, 2.084, 7.434], [-2.18, 6.275, 7.488], [-2.175, 10.37, 7.541], [-6.229, 6.241, 7.546], [2.25, 6.198, 7.553], [0.016, 6.415, 8.854], [-4.142, 2.382, 8.968], [-0.027, 1.7, 9.075], [-4.194, 6.306, 9.186], [-4.105, 10.016, 9.325], [0.158, 8.583, 10.015], [-4.104, 12.137, 10.498], [-4.287, 4.288, 10.518], [-4.127, 7.976, 11.046], [-0.181, 2.567, 11.326], [-0.106, 6.113, 11.442], [1.955, 8.008, 11.698], [1.687, 4.253, 11.659], [-1.64, 8.386, 11.712], [-2.12, 4.475, 11.724], [-6.246, 4.138, 12.084], [-5.901, 6.644, 13.565], [-0.402, 0.491, 13.548], [-2.598, 6.59, 13.63], [-2.453, 10.096, 13.678], [2.397, 6.037, 13.675], [-3.859, 3.904, 13.709], [0.234, 8.76, 13.727], [-0.328, 3.777, 13.786], [-0.085, 6.295, 14.79], [-4.237, 8.389, 14.924], [-2.136, 2.134, 14.95], [-6.316, 4.247, 15.008], [-4.004, 10.873, 16.215], [-4.452, 5.9, 16.208], [-1.752, 8.122, 16.206], [-4.647, 2.361, 16.211], [1.741, 7.962, 16.239], [-1.907, 4.63, 16.251], [1.605, 4.492, 16.235], [0.346, 1.921, 16.235], [-0.084, 6.304, 17.601], [-6.302, 4.228, 17.605], [-4.231, 8.382, 17.566], [-2.154, 2.138, 17.576], [-2.557, 6.538, 18.947], [-0.48, 0.311, 18.934], [0.159, 8.785, 18.946], [-6.066, 6.715, 18.939], [-0.319, 3.823, 18.962], [-2.394, 10.058, 18.937], [2.404, 6.064, 18.95], [-3.825, 3.977, 18.944], [-4.23, 8.382, 20.255], [-2.154, 2.14, 20.265], [-0.076, 6.31, 20.251], [-6.308, 4.23, 20.239], [1.594, 4.475, 21.556], [-4.637, 2.378, 21.55], [-3.989, 10.871, 21.558], [-1.91, 4.625, 21.564], [-4.473, 5.897, 21.567], [1.756, 7.977, 21.574], [-1.755, 8.133, 21.566], [0.324, 1.91, 21.554], [-0.078, 6.297, 22.936], [-6.308, 4.226, 22.934], [-4.238, 8.386, 22.887], [-2.154, 2.141, 22.91]]}}, {"contact_face": "(100)", "contact_strains_percent": [4.4, -6.0], "area_angstrom2": 103.6, "formula": "Al24As57Ga18Hf48In25", "electron_barrier_eV": 0.53, "hole_barrier_eV": 0.83, "interface_energy_J_per_m2": 0.21, "rough_electron_barriers_at_the_semiconductors_upper_and_lower_faces_from_the_field_in_its_middle_eV": [0.66, 0.39], "k_mesh": [4, 2, 1], "largest_force_eV_per_angstrom": 0.095, "relaxation_settled": true, "thickest_mixed_layer_angstrom": 0.0, "contact_atoms": 66, "contact_atoms_over_3.6_angstrom_from_the_semiconductors": 42, "structure_from_the_learned_potential": {"lattice_angstrom": [[8.311, 0.0, 0.0], [0.0, 12.467, 0.0], [-3.614, 1.57, 37.801]], "species": ["Ga", "Ga", "Ga", "Ga", "Ga", "Ga", "Hf", "Hf", "Hf", "Hf", "Hf", "Hf", "Hf", "Hf", "Hf", "Hf", "Hf", "Hf", "As", "As", "As", "As", "As", "As", "In", "As", "In", "In", "In", "In", "In", "In", "As", "As", "As", "As", "As", "As", "Al", "Al", "Al", "Al", "Al", "Al", "As", "As", "As", "As", "As", "As", "In", "In", "In", "In", "In", "In", "As", "As", "As", "As", "As", "As", "Al", "Al", "Al", "Al", "Al", "Al", "As", "As", "As", "As", "As", "As", "In", "In", "In", "In", "In", "In", "As", "As", "As", "As", "As", "As", "Al", "Al", "Al", "Al", "Al", "Al", "As", "As", "As", "As", "As", "As", "In", "In", "In", "In", "In", "In", "As", "As", "As", "As", "As", "As", "Al", "Al", "Al", "Al", "Al", "Al", "As", "As", "As", "As", "As", "As", "As", "As", "Hf", "Hf", "Hf", "Hf", "Hf", "Hf", "Hf", "Hf", "Hf", "Hf", "Hf", "Hf", "Ga", "Ga", "Ga", "Ga", "Ga", "Ga", "Hf", "Hf", "Hf", "Hf", "Hf", "Hf", "Hf", "Hf", "Hf", "Hf", "Hf", "Hf", "Ga", "Ga", "Ga", "Ga", "Ga", "Ga", "Hf", "Hf", "Hf", "Hf", "Hf", "Hf", "Hf", "Hf", "Hf", "Hf", "Hf", "Hf"], "cartesian_positions_angstrom": [[6.322, 8.284, -15.607], [7.689, 6.186, -15.608], [0.786, 4.132, -15.591], [4.936, 10.375, -15.596], [2.205, 2.071, -15.588], [3.563, 12.454, -15.564], [6.218, 0.404, -14.733], [0.676, 8.701, -14.687], [0.921, 11.992, -14.661], [6.429, 3.666, -14.643], [3.68, 7.905, -14.64], [3.419, 4.57, -14.599], [6.609, 10.102, -13.348], [0.581, 2.337, -13.39], [0.954, 5.899, -13.321], [6.027, 6.427, -13.269], [3.784, 1.693, -13.272], [3.454, 10.824, -13.211], [7.877, 8.054, -12.243], [4.831, 4.064, -12.232], [7.494, 4.229, -12.118], [5.574, 12.402, -12.156], [1.722, 0.181, -12.085], [4.789, 8.569, -12.17], [2.172, 8.347, -12.012], [2.306, 3.949, -11.991], [6.215, 2.099, -10.475], [2.082, 10.501, -10.208], [6.214, 6.323, -10.296], [2.089, 6.229, -10.15], [6.265, 10.353, -10.291], [2.078, 1.987, -10.063], [8.209, 2.069, -8.655], [0.013, 10.427, -8.607], [4.252, 2.076, -8.632], [-0.033, 6.213, -8.603], [4.179, 6.211, -8.576], [4.196, 10.445, -8.623], [0.006, 0.007, -7.246], [8.275, 4.161, -7.258], [8.331, 8.31, -7.265], [4.201, 0.002, -7.244], [4.142, 4.158, -7.24], [4.156, 8.336, -7.272], [6.257, 0.007, -5.894], [6.216, 4.144, -5.902], [6.241, 8.316, -5.925], [2.1, 0.011, -5.926], [2.052, 4.142, -5.923], [2.088, 8.316, -5.914], [6.233, 10.389, -4.298], [6.233, 2.078, -4.298], [6.233, 6.233, -4.298], [2.078, 10.389, -4.298], [2.078, 2.078, -4.298], [2.078, 6.233, -4.298], [0.0, 10.389, -2.695], [0.0, 2.078, -2.695], [0.0, 6.233, -2.695], [4.156, 10.389, -2.695], [4.156, 2.078, -2.695], [4.156, 6.233, -2.695], [0.0, 0.0, -1.348], [8.311, 4.156, -1.348], [8.311, 8.311, -1.348], [4.156, 0.0, -1.348], [4.156, 4.156, -1.348], [4.156, 8.311, -1.348], [6.233, 0.0, 0.0], [6.233, 4.156, 0.0], [6.233, 8.311, 0.0], [2.078, 0.0, 0.0], [2.078, 4.156, 0.0], [2.078, 8.311, 0.0], [6.233, 10.389, 1.603], [6.233, 2.078, 1.603], [6.233, 6.233, 1.603], [2.078, 10.389, 1.603], [2.078, 2.078, 1.603], [2.078, 6.233, 1.603], [0.0, 10.389, 3.206], [0.0, 2.078, 3.206], [0.0, 6.233, 3.206], [4.156, 10.389, 3.206], [4.156, 2.078, 3.206], [4.156, 6.233, 3.206], [0.0, 0.0, 4.554], [8.311, 4.156, 4.554], [8.311, 8.311, 4.554], [4.156, 0.0, 4.554], [4.156, 4.156, 4.554], [4.156, 8.311, 4.554], [6.265, 0.022, 5.92], [6.253, 4.179, 5.936], [6.243, 8.297, 5.879], [2.071, 0.01, 5.888], [2.033, 4.163, 5.936], [2.065, 8.307, 5.902], [6.463, 10.372, 7.45], [2.112, 10.402, 7.475], [1.783, 6.263, 7.527], [6.287, 6.274, 7.554], [1.892, 2.058, 7.526], [6.374, 2.105, 7.547], [4.127, 1.8, 8.881], [3.999, 5.941, 8.944], [4.319, 10.072, 8.942], [0.132, 10.628, 9.193], [8.198, 6.311, 9.342], [8.3, 1.992, 9.43], [4.171, 12.173, 10.128], [4.04, 3.816, 10.185], [4.203, 7.966, 10.255], [0.203, 8.521, 10.407], [8.163, 12.457, 11.064], [0.165, 3.288, 11.579], [2.504, 11.862, 11.811], [5.727, 3.777, 11.878], [2.393, 8.24, 11.906], [5.71, 7.352, 12.077], [5.601, 12.318, 12.093], [7.137, 9.834, 12.191], [1.066, 5.636, 12.184], [2.717, 3.206, 12.213], [4.497, 9.71, 12.961], [3.658, 5.832, 12.987], [1.167, 10.169, 13.258], [1.417, 1.209, 13.298], [7.068, 5.449, 13.302], [6.735, 1.844, 13.316], [3.978, 12.405, 14.356], [1.395, 7.309, 14.431], [4.257, 3.195, 14.451], [7.038, 11.525, 14.454], [6.756, 8.245, 14.509], [1.179, 3.996, 14.516], [4.065, 7.776, 15.357], [2.784, 9.892, 15.414], [5.416, 5.684, 15.46], [1.343, 11.926, 15.48], [6.872, 3.633, 15.501], [8.255, 1.536, 15.586], [5.341, 10.238, 16.422], [8.072, 6.065, 16.492], [2.57, 1.919, 16.483], [0.133, 9.495, 16.487], [2.856, 5.333, 16.448], [5.633, 1.146, 16.462], [2.876, 11.514, 17.816], [5.613, 7.387, 17.782], [0.098, 3.238, 17.854], [8.11, 12.319, 17.853], [2.569, 8.186, 17.784], [5.319, 4.028, 17.83], [2.716, 3.631, 18.802], [5.485, 11.926, 18.791], [8.25, 7.781, 18.812], [4.107, 1.544, 18.833], [6.86, 9.846, 18.826], [1.337, 5.722, 18.834], [6.724, 1.948, 19.87], [1.178, 10.249, 19.842], [3.946, 6.112, 19.839], [1.488, 1.144, 19.865], [4.247, 9.434, 19.843], [7.013, 5.308, 19.847], [4.289, 3.266, 21.157], [7.047, 11.572, 21.151], [1.476, 7.406, 21.192], [1.155, 4.005, 21.152], [3.943, 12.286, 21.162], [6.704, 8.144, 21.184]]}, "structure_relaxed_in_r2scan": {"lattice_angstrom": [[8.311, 0.0, 0.0], [0.0, 12.467, 0.0], [-3.635, 1.568, 37.8]], "species": ["Ga", "Ga", "Ga", "Ga", "Ga", "Ga", "Hf", "Hf", "Hf", "Hf", "Hf", "Hf", "Hf", "Hf", "Hf", "Hf", "Hf", "Hf", "As", "As", "As", "As", "As", "As", "In", "As", "In", "In", "In", "In", "In", "In", "As", "As", "As", "As", "As", "As", "Al", "Al", "Al", "Al", "Al", "Al", "As", "As", "As", "As", "As", "As", "In", "In", "In", "In", "In", "In", "As", "As", "As", "As", "As", "As", "Al", "Al", "Al", "Al", "Al", "Al", "As", "As", "As", "As", "As", "As", "In", "In", "In", "In", "In", "In", "As", "As", "As", "As", "As", "As", "Al", "Al", "Al", "Al", "Al", "Al", "As", "As", "As", "As", "As", "As", "In", "In", "In", "In", "In", "In", "As", "As", "As", "As", "As", "As", "Al", "Al", "Al", "Al", "Al", "Al", "As", "As", "As", "As", "As", "As", "As", "As", "Hf", "Hf", "Hf", "Hf", "Hf", "Hf", "Hf", "Hf", "Hf", "Hf", "Hf", "Hf", "Ga", "Ga", "Ga", "Ga", "Ga", "Ga", "Hf", "Hf", "Hf", "Hf", "Hf", "Hf", "Hf", "Hf", "Hf", "Hf", "Hf", "Hf", "Ga", "Ga", "Ga", "Ga", "Ga", "Ga", "Hf", "Hf", "Hf", "Hf", "Hf", "Hf", "Hf", "Hf", "Hf", "Hf", "Hf", "Hf"], "cartesian_positions_angstrom": [[6.329, 8.275, -15.592], [7.709, 6.192, -15.604], [0.811, 4.134, -15.575], [4.945, 10.358, -15.599], [2.242, 2.076, -15.595], [3.592, 12.453, -15.56], [6.226, 0.379, -14.748], [0.64, 8.671, -14.664], [0.978, 12.031, -14.678], [6.491, 3.679, -14.616], [3.688, 7.934, -14.62], [3.438, 4.53, -14.594], [6.533, 10.073, -13.328], [0.66, 2.333, -13.37], [0.968, 5.915, -13.322], [6.1, 6.445, -13.281], [3.784, 1.682, -13.254], [3.513, 10.854, -13.198], [7.86, 8.105, -12.201], [4.886, 4.082, -12.259], [7.583, 4.219, -12.091], [5.633, 12.387, -12.164], [1.739, 0.149, -12.08], [4.804, 8.496, -12.158], [2.179, 8.351, -12.03], [2.325, 4.005, -12.013], [6.151, 2.124, -10.505], [2.085, 10.47, -10.207], [6.221, 6.309, -10.288], [2.069, 6.212, -10.2], [6.248, 10.327, -10.284], [2.029, 2.022, -10.11], [8.168, 2.074, -8.668], [0.005, 10.418, -8.606], [4.198, 2.073, -8.645], [-0.034, 6.217, -8.596], [4.16, 6.212, -8.6], [4.194, 10.428, -8.604], [-0.011, 0.014, -7.252], [8.258, 4.155, -7.26], [8.323, 8.308, -7.26], [4.179, 0.006, -7.244], [4.123, 4.151, -7.251], [4.15, 8.322, -7.269], [6.242, 0.009, -5.888], [6.198, 4.145, -5.896], [6.235, 8.314, -5.914], [2.082, 0.011, -5.914], [2.038, 4.144, -5.914], [2.083, 8.314, -5.904], [6.233, 10.389, -4.298], [6.233, 2.078, -4.298], [6.233, 6.233, -4.298], [2.078, 10.389, -4.298], [2.078, 2.078, -4.298], [2.078, 6.233, -4.298], [0.0, 10.389, -2.695], [0.0, 2.078, -2.695], [0.0, 6.233, -2.695], [4.156, 10.389, -2.695], [4.156, 2.078, -2.695], [4.156, 6.233, -2.695], [0.0, 0.0, -1.348], [8.311, 4.156, -1.348], [8.311, 8.311, -1.348], [4.156, 0.0, -1.348], [4.156, 4.156, -1.348], [4.156, 8.311, -1.348], [6.233, 0.0, 0.0], [6.233, 4.156, 0.0], [6.233, 8.311, 0.0], [2.078, 0.0, 0.0], [2.078, 4.156, 0.0], [2.078, 8.311, 0.0], [6.233, 10.389, 1.603], [6.233, 2.078, 1.603], [6.233, 6.233, 1.603], [2.078, 10.389, 1.603], [2.078, 2.078, 1.603], [2.078, 6.233, 1.603], [0.0, 10.389, 3.206], [0.0, 2.078, 3.206], [0.0, 6.233, 3.206], [4.156, 10.389, 3.206], [4.156, 2.078, 3.206], [4.156, 6.233, 3.206], [0.0, 0.0, 4.554], [8.311, 4.156, 4.554], [8.311, 8.311, 4.554], [4.156, 0.0, 4.554], [4.156, 4.156, 4.554], [4.156, 8.311, 4.554], [6.264, 0.026, 5.914], [6.254, 4.174, 5.929], [6.243, 8.304, 5.868], [2.066, 0.014, 5.886], [2.035, 4.159, 5.935], [2.064, 8.306, 5.896], [6.459, 10.376, 7.451], [2.092, 10.403, 7.476], [1.786, 6.262, 7.532], [6.3, 6.276, 7.539], [1.857, 2.056, 7.537], [6.407, 2.103, 7.557], [4.126, 1.826, 8.846], [4.018, 5.984, 8.928], [4.301, 10.099, 8.922], [0.111, 10.618, 9.204], [8.191, 6.285, 9.33], [8.296, 1.966, 9.477], [4.173, 12.208, 10.109], [4.045, 3.844, 10.158], [4.2, 8.0, 10.272], [0.195, 8.501, 10.432], [8.124, 12.375, 11.2], [0.173, 3.331, 11.605], [2.516, 11.875, 11.811], [5.723, 3.754, 11.878], [2.377, 8.268, 11.878], [5.689, 7.321, 12.078], [5.545, 12.31, 12.128], [7.145, 9.796, 12.223], [1.063, 5.655, 12.252], [2.746, 3.224, 12.201], [4.48, 9.663, 13.001], [3.664, 5.853, 13.038], [1.176, 10.198, 13.256], [1.427, 1.226, 13.291], [7.056, 5.425, 13.302], [6.75, 1.843, 13.308], [3.966, 12.384, 14.365], [1.416, 7.336, 14.43], [4.28, 3.19, 14.426], [7.078, 11.55, 14.434], [6.769, 8.226, 14.486], [1.165, 3.968, 14.505], [4.075, 7.77, 15.308], [2.798, 9.879, 15.4], [5.409, 5.684, 15.445], [1.367, 11.93, 15.479], [6.859, 3.634, 15.502], [8.261, 1.538, 15.592], [5.369, 10.229, 16.431], [8.062, 6.07, 16.489], [2.569, 1.91, 16.486], [0.15, 9.495, 16.482], [2.844, 5.346, 16.454], [5.646, 1.156, 16.466], [2.907, 11.52, 17.807], [5.615, 7.405, 17.772], [0.103, 3.256, 17.852], [8.116, 12.303, 17.843], [2.574, 8.17, 17.78], [5.318, 4.016, 17.824], [2.722, 3.631, 18.801], [5.494, 11.926, 18.795], [8.254, 7.779, 18.82], [4.112, 1.544, 18.842], [6.868, 9.845, 18.842], [1.332, 5.716, 18.845], [6.729, 1.926, 19.852], [1.186, 10.221, 19.838], [3.944, 6.098, 19.836], [1.501, 1.164, 19.853], [4.25, 9.457, 19.838], [7.014, 5.342, 19.842], [4.297, 3.267, 21.148], [7.027, 11.574, 21.141], [1.471, 7.399, 21.197], [1.179, 3.995, 21.14], [3.953, 12.293, 21.164], [6.71, 8.148, 21.185]]}}, {"contact_face": "(101)", "contact_strains_percent": [-2.3, -6.7], "area_angstrom2": 103.6, "formula": "Al20As48Ga22Hf55In24", "electron_barrier_eV": 0.69, "hole_barrier_eV": 0.67, "interface_energy_J_per_m2": 0.03, "rough_electron_barriers_at_the_semiconductors_upper_and_lower_faces_from_the_field_in_its_middle_eV": [0.59, 0.79], "depth_of_the_deepest_atom_whose_bonding_differs_from_the_bulks_angstrom": 4.5, "k_mesh": [4, 2, 1], "largest_force_eV_per_angstrom": 0.089, "relaxation_settled": true, "thickest_mixed_layer_angstrom": 0.6, "contact_atoms": 77, "contact_atoms_over_3.6_angstrom_from_the_semiconductors": 40, "structure_from_the_learned_potential": {"lattice_angstrom": [[8.311, 0.0, 0.0], [0.0, 12.467, 0.0], [2.608, -5.329, 36.376]], "species": ["Hf", "Hf", "Hf", "Hf", "Ga", "Ga", "Ga", "Ga", "Hf", "Hf", "Hf", "Hf", "Hf", "Hf", "Hf", "Hf", "As", "Ga", "As", "Ga", "Hf", "Hf", "Hf", "Hf", "As", "As", "As", "As", "In", "In", "In", "In", "In", "In", "As", "As", "As", "As", "As", "As", "Al", "Al", "Al", "Al", "Al", "Al", "As", "As", "As", "As", "As", "As", "In", "In", "In", "In", "In", "In", "As", "As", "As", "As", "As", "As", "Al", "Al", "Al", "Al", "Al", "Al", "As", "As", "As", "As", "As", "As", "In", "In", "In", "In", "In", "In", "As", "As", "As", "As", "As", "As", "Al", "Al", "Al", "Al", "Al", "Al", "As", "As", "As", "As", "As", "As", "In", "In", "In", "In", "In", "In", "As", "As", "As", "Al", "Hf", "Al", "Hf", "Hf", "As", "As", "As", "Hf", "Hf", "Hf", "Hf", "Hf", "Hf", "Hf", "Hf", "Ga", "Ga", "Ga", "Ga", "Hf", "Hf", "Hf", "Hf", "Hf", "Hf", "Hf", "Hf", "Ga", "Ga", "Ga", "Ga", "Hf", "Hf", "Hf", "Hf", "Hf", "Hf", "Hf", "Hf", "Ga", "Ga", "Ga", "Ga", "Hf", "Hf", "Hf", "Hf", "Hf", "Hf", "Hf", "Hf", "Ga", "Ga", "Ga", "Ga", "Hf", "Hf", "Hf", "Hf"], "cartesian_positions_angstrom": [[0.31, 4.396, -15.696], [4.475, 7.504, -15.719], [4.471, 1.249, -15.619], [8.627, 10.583, -15.65], [1.922, 6.568, -15.378], [6.052, 3.455, -15.289], [6.072, 9.676, -15.329], [1.888, 0.318, -15.272], [3.476, 10.6, -15.15], [7.674, 7.522, -15.099], [7.603, 1.222, -14.866], [3.511, 4.384, -14.896], [6.109, 5.582, -13.533], [1.815, 2.399, -13.539], [1.908, 8.626, -13.546], [5.898, 11.663, -13.458], [7.776, 3.513, -13.173], [3.578, 0.432, -13.164], [3.671, 6.614, -13.183], [7.811, 9.78, -13.134], [1.14, 5.566, -12.89], [5.262, 8.664, -12.86], [5.266, 2.526, -12.72], [1.053, 11.953, -12.681], [3.429, 10.505, -12.371], [7.685, 7.45, -12.273], [3.151, 3.909, -11.876], [7.159, 0.694, -11.779], [6.286, 10.526, -10.475], [2.039, 1.599, -10.451], [6.194, 5.638, -10.338], [2.082, 6.247, -10.193], [6.375, 2.579, -9.863], [2.096, 11.095, -9.888], [4.093, 2.022, -8.673], [8.227, 10.351, -8.643], [4.197, 6.265, -8.656], [4.276, 10.45, -8.613], [8.24, 6.156, -8.61], [0.206, 2.125, -8.511], [-0.021, -0.017, -7.255], [8.363, 4.177, -7.168], [8.265, 8.257, -7.291], [4.198, 0.014, -7.224], [4.12, 4.146, -7.314], [4.158, 8.341, -7.283], [6.252, 0.01, -5.879], [6.21, 4.144, -5.928], [6.216, 8.314, -5.906], [2.081, -0.01, -5.916], [2.121, 4.168, -5.868], [2.057, 8.311, -5.947], [6.233, 10.389, -4.298], [6.233, 2.078, -4.298], [6.233, 6.233, -4.298], [2.078, 10.389, -4.298], [2.078, 2.078, -4.298], [2.078, 6.233, -4.298], [0.0, 10.389, -2.695], [0.0, 2.078, -2.695], [0.0, 6.233, -2.695], [4.156, 10.389, -2.695], [4.156, 2.078, -2.695], [4.156, 6.233, -2.695], [0.0, 0.0, -1.348], [8.311, 4.156, -1.348], [8.311, 8.311, -1.348], [4.156, 0.0, -1.348], [4.156, 4.156, -1.348], [4.156, 8.311, -1.348], [6.233, 0.0, 0.0], [6.233, 4.156, 0.0], [6.233, 8.311, 0.0], [2.078, 0.0, 0.0], [2.078, 4.156, 0.0], [2.078, 8.311, 0.0], [6.233, 10.389, 1.603], [6.233, 2.078, 1.603], [6.233, 6.233, 1.603], [2.078, 10.389, 1.603], [2.078, 2.078, 1.603], [2.078, 6.233, 1.603], [0.0, 10.389, 3.206], [0.0, 2.078, 3.206], [0.0, 6.233, 3.206], [4.156, 10.389, 3.206], [4.156, 2.078, 3.206], [4.156, 6.233, 3.206], [0.0, 0.0, 4.554], [8.311, 4.156, 4.554], [8.311, 8.311, 4.554], [4.156, 0.0, 4.554], [4.156, 4.156, 4.554], [4.156, 8.311, 4.554], [6.244, 0.123, 5.961], [6.239, 4.118, 5.845], [6.216, 8.42, 5.911], [2.08, -0.035, 5.854], [2.065, 4.023, 5.998], [2.08, 8.184, 5.924], [6.765, 6.246, 7.279], [2.054, 10.366, 7.422], [6.578, 10.517, 7.52], [6.172, 2.196, 7.704], [1.985, 6.116, 7.683], [2.208, 1.828, 7.659], [4.929, 4.977, 9.24], [4.564, 11.289, 9.384], [0.428, 8.307, 9.624], [0.159, 10.946, 9.534], [3.03, 3.412, 10.006], [4.814, 1.173, 10.076], [7.115, 6.385, 10.128], [2.704, 9.614, 10.211], [4.519, 7.622, 10.297], [8.137, 1.045, 9.908], [0.507, 4.336, 10.317], [2.262, 0.25, 10.6], [6.452, 3.252, 10.657], [6.312, 9.515, 10.682], [2.142, 6.468, 10.69], [4.764, 5.3, 12.136], [4.738, 11.513, 12.23], [0.675, 2.189, 12.219], [0.57, 8.448, 12.351], [2.185, 10.652, 12.581], [2.242, 4.391, 12.526], [6.355, 1.218, 12.453], [6.336, 7.478, 12.583], [3.829, 2.127, 12.626], [7.99, 11.529, 12.422], [7.963, 5.284, 12.885], [3.775, 8.413, 12.909], [2.203, 6.513, 14.318], [6.403, 3.367, 14.26], [2.265, 0.312, 14.294], [6.407, 9.698, 14.224], [3.813, 10.536, 14.666], [7.945, 7.433, 14.703], [3.844, 4.263, 14.585], [7.99, 1.084, 14.555], [1.252, 9.659, 15.069], [5.393, 6.519, 15.012], [1.271, 3.383, 14.975], [5.42, 0.291, 14.984], [3.817, 8.393, 16.478], [7.999, 5.263, 16.418], [3.851, 2.161, 16.433], [7.988, 11.513, 16.508], [5.435, 10.604, 16.778], [1.266, 7.486, 16.817], [5.451, 4.36, 16.753], [1.298, 1.245, 16.77], [2.877, 11.501, 17.134], [7.028, 8.416, 17.147], [2.889, 5.281, 17.103], [7.046, 2.133, 17.062], [5.435, 6.522, 18.545], [1.313, 3.411, 18.535], [5.472, 0.279, 18.57], [1.281, 9.625, 18.623], [7.04, 10.537, 18.979], [2.881, 7.418, 18.98], [7.068, 4.286, 18.854], [2.913, 1.183, 18.878], [4.494, 9.626, 19.306], [0.329, 6.508, 19.285], [4.509, 3.39, 19.255], [0.362, 0.272, 19.302]]}, "structure_relaxed_in_r2scan": {"lattice_angstrom": [[8.311, 0.0, 0.0], [0.0, 12.467, 0.0], [2.577, -5.35, 36.362]], "species": ["Hf", "Hf", "Hf", "Hf", "Ga", "Ga", "Ga", "Ga", "Hf", "Hf", "Hf", "Hf", "Hf", "Hf", "Hf", "Hf", "As", "Ga", "As", "Ga", "Hf", "Hf", "Hf", "Hf", "As", "As", "As", "As", "In", "In", "In", "In", "In", "In", "As", "As", "As", "As", "As", "As", "Al", "Al", "Al", "Al", "Al", "Al", "As", "As", "As", "As", "As", "As", "In", "In", "In", "In", "In", "In", "As", "As", "As", "As", "As", "As", "Al", "Al", "Al", "Al", "Al", "Al", "As", "As", "As", "As", "As", "As", "In", "In", "In", "In", "In", "In", "As", "As", "As", "As", "As", "As", "Al", "Al", "Al", "Al", "Al", "Al", "As", "As", "As", "As", "As", "As", "In", "In", "In", "In", "In", "In", "As", "As", "As", "Al", "Hf", "Al", "Hf", "Hf", "As", "As", "As", "Hf", "Hf", "Hf", "Hf", "Hf", "Hf", "Hf", "Hf", "Ga", "Ga", "Ga", "Ga", "Hf", "Hf", "Hf", "Hf", "Hf", "Hf", "Hf", "Hf", "Ga", "Ga", "Ga", "Ga", "Hf", "Hf", "Hf", "Hf", "Hf", "Hf", "Hf", "Hf", "Ga", "Ga", "Ga", "Ga", "Hf", "Hf", "Hf", "Hf", "Hf", "Hf", "Hf", "Hf", "Ga", "Ga", "Ga", "Ga", "Hf", "Hf", "Hf", "Hf"], "cartesian_positions_angstrom": [[0.333, 4.405, -15.683], [4.497, 7.509, -15.727], [4.492, 1.253, -15.582], [8.65, 10.594, -15.662], [1.918, 6.582, -15.388], [6.034, 3.465, -15.289], [6.072, 9.693, -15.333], [1.877, 0.334, -15.249], [3.496, 10.622, -15.151], [7.681, 7.529, -15.116], [7.614, 1.249, -14.88], [3.491, 4.397, -14.91], [6.112, 5.61, -13.553], [1.813, 2.417, -13.481], [1.917, 8.664, -13.563], [5.897, 11.692, -13.45], [7.772, 3.528, -13.207], [3.576, 0.437, -13.165], [3.663, 6.631, -13.234], [7.81, 9.797, -13.154], [1.162, 5.57, -12.892], [5.271, 8.677, -12.871], [5.294, 2.559, -12.705], [1.069, 11.955, -12.667], [3.458, 10.513, -12.389], [7.724, 7.456, -12.312], [3.181, 3.943, -11.874], [7.196, 0.714, -11.776], [6.278, 10.549, -10.505], [2.039, 1.588, -10.451], [6.142, 5.579, -10.379], [2.035, 6.197, -10.14], [6.374, 2.574, -9.858], [2.077, 11.054, -9.912], [4.078, 2.005, -8.66], [8.199, 10.354, -8.643], [4.183, 6.253, -8.655], [4.267, 10.43, -8.626], [8.177, 6.152, -8.609], [0.208, 2.112, -8.508], [-0.021, -0.015, -7.253], [8.35, 4.171, -7.173], [8.264, 8.255, -7.288], [4.195, -0.0, -7.224], [4.118, 4.134, -7.309], [4.157, 8.329, -7.285], [6.251, 0.005, -5.872], [6.205, 4.142, -5.913], [6.214, 8.311, -5.9], [2.08, -0.015, -5.905], [2.113, 4.166, -5.864], [2.057, 8.312, -5.939], [6.233, 10.389, -4.298], [6.233, 2.078, -4.298], [6.233, 6.233, -4.298], [2.078, 10.389, -4.298], [2.078, 2.078, -4.298], [2.078, 6.233, -4.298], [0.0, 10.389, -2.695], [0.0, 2.078, -2.695], [0.0, 6.233, -2.695], [4.156, 10.389, -2.695], [4.156, 2.078, -2.695], [4.156, 6.233, -2.695], [0.0, 0.0, -1.348], [8.311, 4.156, -1.348], [8.311, 8.311, -1.348], [4.156, 0.0, -1.348], [4.156, 4.156, -1.348], [4.156, 8.311, -1.348], [6.233, 0.0, 0.0], [6.233, 4.156, 0.0], [6.233, 8.311, 0.0], [2.078, 0.0, 0.0], [2.078, 4.156, 0.0], [2.078, 8.311, 0.0], [6.233, 10.389, 1.603], [6.233, 2.078, 1.603], [6.233, 6.233, 1.603], [2.078, 10.389, 1.603], [2.078, 2.078, 1.603], [2.078, 6.233, 1.603], [0.0, 10.389, 3.206], [0.0, 2.078, 3.206], [0.0, 6.233, 3.206], [4.156, 10.389, 3.206], [4.156, 2.078, 3.206], [4.156, 6.233, 3.206], [0.0, 0.0, 4.554], [8.311, 4.156, 4.554], [8.311, 8.311, 4.554], [4.156, 0.0, 4.554], [4.156, 4.156, 4.554], [4.156, 8.311, 4.554], [6.241, 0.135, 5.974], [6.237, 4.107, 5.848], [6.215, 8.421, 5.922], [2.076, 0.006, 5.855], [2.068, 4.082, 5.975], [2.08, 8.215, 5.943], [6.799, 6.23, 7.265], [2.011, 10.423, 7.437], [6.617, 10.526, 7.542], [6.168, 2.207, 7.751], [2.054, 6.132, 7.724], [2.252, 1.897, 7.622], [4.937, 4.984, 9.271], [4.584, 11.296, 9.399], [0.445, 8.266, 9.588], [0.182, 10.922, 9.638], [3.057, 3.39, 10.024], [4.91, 1.126, 10.191], [7.138, 6.36, 10.118], [2.765, 9.533, 10.133], [4.594, 7.573, 10.382], [8.205, 1.012, 9.979], [0.549, 4.336, 10.329], [2.337, 0.237, 10.59], [6.508, 3.267, 10.674], [6.313, 9.52, 10.721], [2.171, 6.457, 10.703], [4.795, 5.272, 12.146], [4.752, 11.487, 12.269], [0.709, 2.181, 12.238], [0.557, 8.483, 12.304], [2.204, 10.65, 12.514], [2.26, 4.383, 12.539], [6.374, 1.222, 12.485], [6.348, 7.452, 12.597], [3.839, 2.119, 12.632], [7.986, 11.523, 12.454], [7.959, 5.27, 12.885], [3.757, 8.407, 12.907], [2.198, 6.511, 14.293], [6.413, 3.362, 14.243], [2.284, 0.311, 14.236], [6.395, 9.688, 14.195], [3.814, 10.531, 14.681], [7.946, 7.444, 14.7], [3.846, 4.255, 14.59], [8.0, 1.068, 14.572], [1.245, 9.657, 15.034], [5.386, 6.511, 15.015], [1.262, 3.369, 14.98], [5.425, 0.261, 15.018], [3.803, 8.391, 16.474], [7.994, 5.262, 16.402], [3.858, 2.15, 16.434], [7.993, 11.506, 16.521], [5.414, 10.577, 16.793], [1.243, 7.483, 16.808], [5.435, 4.351, 16.747], [1.293, 1.23, 16.754], [2.857, 11.488, 17.115], [6.998, 8.398, 17.147], [2.857, 5.271, 17.093], [7.024, 2.126, 17.043], [5.424, 6.516, 18.54], [1.307, 3.405, 18.512], [5.461, 0.272, 18.538], [1.268, 9.621, 18.6], [7.012, 10.521, 18.981], [2.852, 7.41, 18.955], [7.051, 4.282, 18.828], [2.9, 1.169, 18.856], [4.472, 9.6, 19.334], [0.305, 6.496, 19.292], [4.493, 3.385, 19.268], [0.35, 0.253, 19.307]]}}], "notes_on_the_results": {"notes": ["in cells 1 and 2 the two interfaces together are rich in the semiconductor's anions, as the search could choose among a face's endings and add atoms; a real contact with fewer to draw on could have another barrier", "the search could add or remove atoms at the chemical potentials given, as if from a reservoir, and the interface energy includes what that gained; had the two crystals been their only source, with pure elements left over or the alloy's proportions shifted, the same cells would give 0.61 J/m², or less if those elements reacted in turn", "along (001) this ordered alloy is a stack of pure planes, and the search tried only three of each face's four endings, so which parent compound's layer meets the contact, and a surplus of up to a plane, may come from that limit or from only a slight preference"]}, "run_times": ["structure search with the learned potential PET-MAD, 3 runs (155 to 172 atoms): 731 to 848 s each on 16 vCPUs (AMD EPYC).", "r²SCAN relaxation in our DFT code, 3 runs (155 to 172 atoms): 406 to 1,660 s each on 16 vCPUs (AMD EPYC, Intel Xeon).", "r²SCAN single point in our DFT code (155 atoms): 1,146 s on 60 vCPUs (AMD EPYC).", "r²SCAN single point in our DFT code, 2 runs (169 to 172 atoms): 157 to 219 s each on 60 vCPUs (AMD EPYC, Intel Xeon)."]}